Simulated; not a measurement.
{"material": "amorphous In₅₂Sn₃₄Al₁₄ oxide", "family": "amorphous oxide semiconductors", "design": {"base": "In", "second": "Sn", "second_percent": 34, "third": "Al", "third_percent": 14, "fourth": null, "fourth_percent": 0}, "nominal_atomic_percent": {"Al": 5.24, "In": 19.48, "O": 62.55, "Sn": 12.73}, "method": "The learned potential PET-MAD-S 1.6 cooled 6 melts of about 99 atoms (starting temperature 3400 to 4100 K) at 74 to 89 K/ps, with its pressure corrected to DFT's, to 45% of their starting temperature, and then to 300 K in a few ps. r²SCAN+rVV10 then relaxed each glass's atoms and volume at 0 K. Springs kept the hot anions from pairing. So fast a quench leaves more disorder than a real glass has, and the composition may really crystallise or unmix. VASP then calculated the cells in r²SCAN+rVV10 at one k-point, without spin. A cell counts as relaxed if no force is over 0.15 eV/Å. A learned potential proposes how the ions follow a strain or a field, and directions in which it slides are pinned. That can leave one cell's modulus a fifth too high. The moduli are Voigt's averages, an upper bound. Neighbours are counted within 1.32 times the cation's usual distance to its three nearest anions, and their means are over the cations. The mean bond length averages each kind of bond's median. The formation energy is from the elements' crystals and molecules, whose runs had their own cutoff and k-meshes, with no correction. The electrons' responses are plain r²SCAN's. ε∞ is from our DFT code, by perturbation theory on a 3×3×3 mesh, with the cells as VASP had relaxed them. The ions' part of κ is VASP's, with Born charges from a finite field at one k-point. The spectrum is VASP's, of independent electrons on a 3×3×3 mesh, with the empty bands raised by HSE06's shift. Tauc's line is fitted where α is 30,000 to 200,000 per cm, and no gap is given where it ends well below the cells' lowest transitions. The index is at 633 nm, from our DFT code's ε∞, with that spectrum's dispersion.", "check_against_measurements": {"summary": "Against measurements on dense films and bulk glasses of oxides and oxynitrides, this method's mean error, and its root-mean-square error in a change, were: density 1% low and 5% (45 cases); Young's modulus 18% low and 21% (29 cases); index 1% high and 3% (34 cases); dielectric constant κ 3% low and 37% (76 cases); Tauc gap 13% low and 23% (31 cases, and 1 with no value). Over amorphous materials of all sorts, they were 1% high and 2% for 50 bond lengths, and 1% high and 13% for 53 coordination numbers. No formation energy or thermal conductivity was compared. Those cases had ε∞ from VASP's finite field at one k-point, so the index and κ with our DFT code's ε∞ haven't been compared with measurements.", "properties": {"density": {"bar": "met", "least_change_taken_as_resolved": "12%"}, "Young's modulus": {"bar": "missed, with an error in a change of 21% (23% among films), against a bar of 11% and 64% for predicting no change", "least_change_taken_as_resolved": "26%"}, "refractive index": {"bar": "missed, with an error in a change of 4.1% among films, against a bar of 3.5% and 19% for predicting no change", "least_change_taken_as_resolved": "7%"}, "dielectric constant κ": {"bar": "missed, with an error in a change of 37% (45% among films), against a bar of 15% and 90% for predicting no change", "least_change_taken_as_resolved": "57%"}, "mean bond length": {"bar": "missed, with an error in a change of 2.7% among films, against a bar of 2% and 22% for predicting no change", "least_change_taken_as_resolved": "4%"}, "mean coordination number": {"bar": "missed, with an error in a change of 13% (15% among films), against a bar of 10% and 69% for predicting no change", "least_change_taken_as_resolved": "17%"}}}, "density_g_per_cm3": {"mean": 6.28, "standard_error": 0.061, "cells": 6}, "youngs_modulus_gpa": {"mean": 111.788, "standard_error": 4.641, "cells": 6}, "refractive_index": {"mean": 2.09, "standard_error": 0.019, "cells": 4}, "static_dielectric_constant": {"mean": 14.32, "standard_error": 0.369, "cells": 4}, "mean_coordination": {"mean": 5.518, "standard_error": 0.029, "cells": 6}, "mean_bond_length_angstrom": {"mean": 2.086, "standard_error": 0.003, "cells": 6}, "formation_energy_ev_per_atom": {"mean": -1.947, "standard_error": 0.01, "cells": 6}, "reuss_lower_bound_on_youngs_modulus_gpa": 95.856, "neighbours": {"Al": {"O": {"number": 4.581, "median_distance_angstrom": 1.812}}, "In": {"O": {"number": 5.6, "median_distance_angstrom": 2.16}}, "O": {"Al": {"number": 0.383, "median_distance_angstrom": 1.812}, "In": {"number": 1.736, "median_distance_angstrom": 2.16}, "Sn": {"number": 1.183, "median_distance_angstrom": 2.064}}, "Sn": {"O": {"number": 5.776, "median_distance_angstrom": 2.064}}}, "notes_on_the_results": {"remarks": ["HSE06's highest filled and lowest empty levels at Γ, which may be a defect's, lie 2.62, 2.36, 2.31, 2.44 eV apart in the cells. It puts the six levels on each side of the gap 1.10 eV further apart, on average, than r²SCAN does.", "No Tauc gap is given, since the fitted line ends below the cells' lowest transitions.", "The cells' own indices are 2.043, 2.101, 2.135, 2.079, and those cells' mean density is 6.308 g/cm³."]}, "run_times": ["r²SCAN response to a field in our DFT code, 4 runs (96 to 101 atoms): 26 to 32 s each on one H100."]}